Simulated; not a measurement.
{"formula": "V2MoRh", "space_group": "Cmcm", "property": "orbital make-up of the electronic states", "method": {"name": "r²SCAN, with Löwdin's projections of the states", "program": "our DFT code", "known_error": "In our tests on 61 crystals, our DFT code and VASP agreed within 0.05 eV on a centre and 1 point on a share nine times in ten, but another choice of orbitals often changes a share by 10 to 60% of itself, and typically moves a centre by 0.1 eV, or by 0.3 for an early metal's d and 0.7 for a metal's p."}, "notes": ["Our DFT code projects the states on free atoms' orbitals, made orthogonal by Löwdin's method, and our own script averages over energy, so counts and shares are approximate.", "A shell's centre is the mean energy of the middle 80% of its filled states, over all its element's atoms, and its marks are the means around their 10% and 90% points. Its count includes its share of the bonds, so a formally empty shell has one too.", "Energies are from the Fermi level, and states are counted down to −12 eV, or −17 for V 3d and Mo 4d. A shell may have gaps between its marks, so its centre is a mean and needn't be a level. Weight in a distant band can pull a mark far out, and the centre too.", "Densities of states are of both spins, and are converged to about 5%, except beside narrow peaks and in dips. Those at the Fermi level are averaged over about 0.1 eV, so beside a steep edge they take in its tail.", "The rest of the states lies in shells that aren't named, such as most elements' outer s, or in no orbital, as between the atoms. Most metals' empty p shells aren't projected on, so their neighbours' counts and shares take in part of that weight.", "The remaining notes are on the crystal's structure and ground state.", "r²SCAN can give a metal moments that are too large, or that the real one lacks, and can choose the wrong order."], "structure": {"cell": {"a": 6.105, "b": 8.588, "c": 4.241}, "sites": [["V", "8g", 0.2418, 0.1236, 0.25], ["Mo", "4c", 0, 0.8698, 0.25], ["Rh", "4c", 0, 0.3843, 0.25]], "relaxed_in": "r²SCAN", "starting_structure": "a calculated one from the Open Quantum Materials Database"}, "values": {"filled_shells": {"V 3d": {"electrons_per_atom": 3.8, "centre_eV": -2.25, "lower_mark_eV": -4.5, "upper_mark_eV": -0.4}, "Mo 4d": {"electrons_per_atom": 5.4, "centre_eV": -2.56, "lower_mark_eV": -4.6, "upper_mark_eV": -1.0}, "Rh 4d": {"electrons_per_atom": 8.2, "centre_eV": -3.64, "lower_mark_eV": -5.0, "upper_mark_eV": -1.6}}, "states_at_the_fermi_level_per_eV_per_atom": 0.82, "mean_states_per_eV_per_atom_in_ranges_from_the_fermi_level": {"−1.5 to 0 eV": 0.85, "−0.3 to 0 eV": 0.83, "0 to 0.3 eV": 0.88, "0 to 1.5 eV": 1.2}, "shares_at_the_fermi_level_percent": {"V 3d": 68, "Rh 4d": 16, "Mo 4d": 7, "the rest": 9}, "states_at_the_fermi_level_per_eV_per_atom_of_its_element": {"V 3d": 1.12, "Mo 4d": 0.23, "Rh 4d": 0.54}}, "ground_state": {"method": "r²SCAN", "program": "our DFT code", "energy_above_hull_meV_per_atom": 30, "magnetic_order": "ferrimagnetic"}, "notes_on_the_results": {"notes": ["Within 1.5 eV of the Fermi level the density of states, per eV and atom and averaged over about 0.1 eV, is highest (1.62) at +0.65 eV. Within 1.5 eV of the Fermi level it is lowest (0.53) at −0.40 eV."]}, "run_times": {"this_property": ["Our DFT code, r²SCAN single point with density of states (8 atoms, 441 k-points, 2,704-point k-mesh for the density of states, spin-polarised): 54 s on 16 vCPUs (AMD EPYC)."]}}